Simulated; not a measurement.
{"formula": "Mn2Ru", "space_group": "Fd-3m", "property": "optical response and colour of a metal", "method": {"name": "r²SCAN", "program": "dft", "known_error": "In our tests on 21 metals, its reflectance near 633 nm missed the measured one by 4 percentage points in the median, but by 19 to 28 in copper, TiN and AuAl₂, and in an earlier test by 38 in VN."}, "notes": ["The spectrum is that of independent particles, without local fields or spin–orbit coupling. The free electrons' damping isn't calculated, but taken as 0.1 eV. The transitions between bands are smeared by 0.1 eV, and their lifetimes, which would smooth peaks and dips, are left out.", "A reflectance is a flat surface's at normal incidence, and the colour is that of its mirror reflection in daylight. They and ε are means over polarisations. The film is free-standing and has that mean ε, and the sunlight is AM1.5G. The sphere is far smaller than the wavelength, and a value for a range is a mean over photon energy.", "These are the figures of the magnetic order that is given, and can change much with that order. The plasma energy and colour can be far off if the moments are false. Its magnetic order, with its orbitals, has less symmetry than the structure, and so adds to any difference between polarisations. Domains, or warmth, would average that part out.", "The lowest plasmon is taken as the first energy at which ε₁ rises through zero with an ε₂ under 2, or under 5 if that zero is sharp. The strongest peak of energy loss can lie far higher. Over 8 eV ε₁ often grazes zero, so the plasmon can be many eV wide, and another zero could have counted. Its energy hasn't been tested against measurement.", "The remaining notes are on the crystal's structure and ground state.", "r²SCAN can give a metal moments that are too large, or that the real one lacks, and can choose the wrong order.", "r²SCAN's large moments on Mn made several metals' volumes over 5% too large in our tests."], "caution": "The crystal's structure or ground state is in some doubt; see the notes after the results.", "structure": {"origin_choice": 2, "cell": {"a": 6.821}, "sites": [["Mn", "16c", 0, 0, 0], ["Ru", "8b", 0.375, 0.375, 0.375]], "relaxed_in": "r²SCAN", "starting_structure": "a calculated one from the Open Quantum Materials Database"}, "values": {"unscreened_plasma_energy_of_free_electrons_eV": 1.95, "polarisation_of_plasmon_and_onset": "in the direction in which the crystal conducts best", "lowest_plasmon_eV": 9.61, "interband_onset_eV": null, "reflectance_percent": {"450 nm": 58, "550 nm": 59, "633 nm": 61, "650 nm": 60}, "permittivity_at_633_nm": {"ε1": 4.8, "ε2": 35}, "interband_ε2": {"0.5 eV": 95, "0.75 eV": 56, "1 eV": 45, "1.25 eV": 40, "1.5 eV": 34, "2 eV": 34, "3 eV": 23, "5 eV": 11}, "colour_CIELAB": {"L*": 82, "a*": 1, "b*": 1, "C*": 1}, "sunlight_absorbed_by_an_opaque_piece_percent": 39, "daylight_through_a_10_nm_film_percent": 14, "width_of_hyperbolic_range_eV": null, "absorption_of_a_small_sphere_in_water_um2_per_um3": {"400 to 700 nm": 9.4, "700 to 1350 nm": 3.6}, "mean_interband_ε2_from_800_to_2500_nm": 51}, "ground_state": {"method": "r²SCAN", "program": "dft", "energy_above_hull_meV_per_atom": 294, "magnetic_order": "antiferromagnetic"}, "notes_on_the_results": {"notes": ["The free electrons' plasma energy is 1.95 eV (2.3 along c, 1.8 at 19° from b and 1.8 at 19° from a). The plasmon is given for light polarised in the direction in which the crystal conducts best. That polarisation's ε₁ first rises through zero at 0.84 eV, but with an ε₂ of 49 that is too damped to count as a plasmon. The lowest zero that is sharp, or has little loss, is the plasmon at 9.61 eV.", "For light polarised in the direction in which the crystal conducts best, the ε₂ of the transitions between bands is already over 1 at 0.3 eV, the lowest energy that is looked at, so no onset is given. A clear window, in which it stays under 1 just above the plasmon, is looked for only where the plasmon lies under 5 eV.", "At 633 nm, by axis, ε is −1.1 + 31i along c, 7.8 + 37i along b and 7.8 + 37i along a.", "The absorption of a small sphere of it in water has no strong, clear peak between 0.5 and 5 eV, but rises to 48 μm² per μm³ by 5 eV. The sphere's plasmon needs ε₁ near −3.5 and a small ε₂.", "From 2.22 eV to 2.98 eV, ε₁ is negative for one polarisation and positive for another, and that is the widest of several such stretches. But to count as hyperbolic it has to be larger in size than ε₂ in both, and no such range is 0.05 eV wide. Within that stretch it comes nearest at 2.60 eV, where ε is −4.5 + 27i along c and 2.9 + 25i along b.", "The order of its spins splits polarisations that the structure makes alike, so its contrast between polarisations and any hyperbolic range may owe something to that order, and aren't given as values.", "The remaining notes are on the crystal's structure and ground state.", "Another structure of this formula, one from OQMD in space group P6_3/mmc, lies 72 meV per atom below the crystal.", "In its magnetic order, a distortion strains the crystal by up to 0.6% and shifts atoms by up to 0.06 Å, which is averaged out in the structure that is given."]}, "run_times": {"this_property": ["r²SCAN single point with independent-particle optics (12 atoms, 500 k-points, 205 bands, k·p interpolation between the k-points, spin-polarised): 97 s on 16 vCPUs (AMD EPYC)."]}}